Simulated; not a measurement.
{"formula": "Ba2RhTaO6", "space_group": "P6_3/mmc", "property": "band gap under pressure", "method": {"name": "r²SCAN, from cells of slightly less and more volume with the shape and atoms relaxed, at 0 K", "program": "dft", "known_error": "In our tests of r²SCAN on nine mostly stiff crystals without moments, the gap's dE/d ln V was on average 1.0 eV from the measured one and its dE/dP 7 meV per GPa, though a soft crystal's error per GPa can be many times that."}, "notes": ["The slopes leave out spin–orbit coupling, which can change them.", "The remaining notes are on the crystal's structure and ground state.", "In our tests on compounds of Rh, Ir, Pd, Pt or Au with oxygen or a halogen, the gap in r²SCAN was typically 30 to 50% narrower than HSE06's, which may itself be too wide."], "values": {"gap_slope_with_pressure_meV_per_GPa": 15.3, "gap_slope_with_log_volume_eV": -2.38, "least_direct_gap_slope_with_log_volume_eV": -2.38, "hydrostatic_bulk_modulus_GPa": 156}, "structure": {"cell": {"a": 5.759, "c": 19.156}, "sites": [["Ba", "2a", 0, 0, 0], ["Ba", "2c", "1/3", "2/3", 0.25], ["Ba", "4f", "1/3", "2/3", 0.6399], ["Rh", "4e", 0, 0, 0.1795], ["Ta", "4f", "1/3", "2/3", 0.0627], ["O", "6g", 0.5, 0, 0], ["O", "6h", 0.8487, 0.6974, 0.25], ["O", "12k", 0.1716, 0.3432, 0.1186]], "relaxed_in": "r²SCAN", "starting_structure": "a guess, made by putting other elements into another crystal's structure, and relaxing or resizing it with learned potentials"}, "ground_state": {"method": "r²SCAN", "program": "dft", "energy_above_hull_meV_per_atom": 0, "band_gap_eV": 2.27, "band_gap_with_spin_orbit_eV": 2.22, "magnetic_order": "none"}, "notes_on_the_results": {"notes": ["With 2% less and more volume (steps of 0.02 in ln V), and the shape and atoms relaxed, the pressure changes by +3.27 and −2.95 GPa, which is a bulk modulus of 156 GPa. Each 1% of volume changes a by 0.34% and c by 0.31%.", "The r²SCAN gap changes by +48 meV when squeezed and by −47 meV when stretched, so dE/d ln V is −2.38 eV and dE/dP is 15.3 meV per GPa.", "The gap stays direct, so the least direct gap has nearly the same slope."]}, "run_times": {"this_property": ["r²SCAN relaxation in a fixed cell, 5 runs (40 atoms, 98 k-points): from 30 s (2 steps) to 93 s (5 steps) on 16 vCPUs, summing to 4.8 min.", "r²SCAN single point with band energies, 3 runs (40 atoms, 32 k-points, bands at 21 k-points): 14 to 24 s each on 16 vCPUs (Intel Xeon), summing to 61 s.", "Together these used 94 vCPU-minutes."]}}